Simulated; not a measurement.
{"formula": "Al2CS", "space_group": "P-4m2", "property": "elastic stiffness", "method": {"name": "r²SCAN, from the stresses under strains of about 1% with the atoms relaxed, at 0 K", "program": "dft", "known_error": "In our tests of r²SCAN on semiconductors and insulators without moments, the bulk modulus was typically 6% from the measured one (167 crystals), and the shear modulus 4%, mostly too high (57)."}, "notes": ["The constants are the independent ones, in Voigt's notation, with x along a and y in the plane of a and b.", "The first three moduli are a polycrystal's, as Hill's means of Reuss's and Voigt's bounds, and they give the sound speeds and the Debye temperature. The hydrostatic bulk modulus is a single crystal's, in the limit of zero pressure. The minimum conductivity is Cahill's estimate of what vibrations alone would carry in the same solid fully disordered, at high temperature, and isn't the crystal's.", "An elastically stable crystal can still have unstable vibrations."], "caution": "The crystal's structure or ground state is in some doubt; see the notes after the results.", "values": {"bulk_modulus_GPa": 122, "shear_modulus_GPa": 74.6, "young_modulus_GPa": 186, "poisson_ratio": 0.25, "elastically_stable": true, "elastic_constants_GPa": {"C11": 263, "C12": 21.7, "C13": 82.8, "C33": 201, "C44": 91.5, "C66": 38.9}, "density_g_per_cm3": 2.68, "hydrostatic_bulk_modulus_GPa": 122, "bulk_modulus_bounds_GPa": [122, 122], "shear_modulus_bounds_GPa": [68.7, 80.4], "universal_anisotropy_index": 0.85, "bulk_over_shear_modulus": 1.64, "young_moduli_along_x_y_z_GPa": [228, 228, 152], "linear_compressibilities_along_x_y_z_per_TPa": [2.71, 2.71, 2.75], "longitudinal_sound_speed_km_per_s": 9.1, "transverse_sound_speed_km_per_s": 5.28, "mean_sound_speed_km_per_s": 5.86, "debye_temperature_K": 704, "minimum_lattice_thermal_conductivity_W_per_m_K": 1.8}, "structure": {"cell": {"a": 3.443, "c": 5.131}, "sites": [["Al", "2g", 0, 0.5, 0.1885], ["C", "1a", 0, 0, 0], ["S", "1c", 0.5, 0.5, 0.5]], "relaxed_in": "r²SCAN", "starting_structure": "a calculated one from the Open Quantum Materials Database"}, "ground_state": {"method": "r²SCAN", "program": "dft", "energy_above_hull_meV_per_atom": 48, "magnetic_order": "none"}, "notes_on_the_results": {"notes": ["The remaining notes are on the crystal's structure and ground state.", "The crystal lies 48 meV per atom above another structure of this formula, one from OQMD in space group I-42d.", "At its size, the gap in r²SCAN is typically 20 to 40% too narrow, by our tests, and can be under half the real one."]}, "run_times": {"this_property": ["r²SCAN relaxation in a fixed cell for the elastic constants, 2 runs (4 atoms, 810 k-points, 4 steps): 14 to 27 s each on 16 vCPUs.", "r²SCAN relaxation in a fixed cell for the elastic constants, 2 runs (4 atoms, 810 k-points, 3 steps): 15 to 16 s each on 4 vCPUs (AMD EPYC).", "Together these used 13 vCPU-minutes."]}}